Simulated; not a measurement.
{"material": "amorphous SiO₂/largely crystalline HfO₂ with an oxide layer of 50% Be and 50% P", "family": "dipole layers between amorphous silica and largely crystalline hafnia", "design": {"dopant": "Be", "codopant": "P", "share": 50}, "added_cations_1e14_per_cm2": {"Be": 3.63, "P": 3.63}, "method": "Learned potentials made this structure. NEP89 quenched the two films, and PET-MAD relaxed them, and then, with every mass set to 25 u, melted the middle of the stack at 5000 K, held it at 3200 K for 4.5 ps, cooled it to 1400 K in 9 ps and then to 100 K, and relaxed it. r²SCAN at 500 eV (PAW, Γ point, dipole correction) then relaxed it for up to 12 steps, towards 0.12 eV/Å. Atoms tagged 0 stayed where the potentials put them, and those tagged 2 moved as one body. The undoped stacks' and crystalline oxides' values were calculated beforehand in the DFT code, with the same PAW files. A threshold shift is the vacuum step of a blank, which is the same stack with a layer of HfO₂, less this stack's. In trials with P alone, no chain of bonds joined the silica to the hafnia in 3 of 16 cells. The shift of such a cell is that of two separate faces with the oxide between them, and not of a bonded gate stack.", "check_against_measurements": "This method missed its check: for six elements, differences between mean shifts were 0.32 V off, where 0.25 was allowed and predicting no change gives 0.44. That supports a large change's direction, and not its size. The other quantities are unchecked. No measured shift was compared for Be. No measured shift was compared for P.", "limits": "There is no silicon channel, gate metal or fixed charge, and the layer was put at the interface by hand. The potentials have no explicit long-range electrostatics. PET-MAD's energies favour large dipoles more than r²SCAN's do, so it probably exaggerates differences between layers. The slab's free faces can set its gap. The melt's height is fixed by an assumed volume for each oxide, which the added thickness mostly repeats.", "note": "This is one small glass. Its step scatters from glass to glass by 0.6 to 1.2 V, depending on the layer, so only the mean of many is a prediction. A state's shares are as the DFT code divides it among the atoms, and another division would give other shares.", "zero_of_the_shifts": "The blank only adds HfO₂ to HfO₂, which should shift nothing, yet its vacuum step lies 0.26 ± 0.05 V from that of the stack with no layer, for an unknown cause. So the zero of these shifts is unsure by about that much, and those from the blank were mostly more negative than the measured ones. This layer's mean shift is negative from the blank and positive from the stack with no layer, so the calculation doesn't show which way it moves a threshold.", "threshold_shift_of_all_cells_V": {"mean": -0.254, "standard_error": 0.106, "cells": 126, "mean_from_the_stack_with_no_layer": 0.026}, "r2SCAN": {"vacuum_step_hafnia_less_silica_eV": -0.683, "slab_gap_eV": 4.067, "highest_filled_state_shares": {"Si": 0.0, "O": 0.96, "Hf": 0.04, "P": 0.0, "Be": 0.0}, "lowest_empty_state_shares": {"Si": 0.0, "O": 0.38, "Hf": 0.61, "P": 0.01, "Be": 0.0}, "threshold_shift_V": -1.234, "largest_force_left_eV_per_angstrom": 0.093, "dopants": {"Be": {"effective_coordination_number": 2.94, "oxygen_bond_angstrom": 1.536, "share_of_its_oxygens_on_Si": 0.25, "share_of_its_oxygens_on_Hf": 0.58}, "P": {"effective_coordination_number": 3.95, "oxygen_bond_angstrom": 1.54, "share_of_its_oxygens_on_Si": 0.0, "share_of_its_oxygens_on_Hf": 0.81}}, "Si_O_Si_bridges": 46, "oxygens_on_one_Si": 4, "O_O_bonds": 0}, "structure_from_the_learned_potentials": {"cell_angstrom": [10.5, 10.5, 29.0], "elements": "Si Si O O Si O Si O O O O O Si O O O Si O O O O Si O O Si O O O O O Si O O O O O O Si O O Si O O O Si O O O O O O Si O Si O O O Si O Si Si O Si Si Si Si Si O Si O Si O O O O Hf O Hf O O Hf O O Hf Hf Hf O Hf Hf O Hf O O O O O O O O Hf Hf O O O Hf Hf O Hf O O O O O Hf O O Hf Hf O O O Hf O O O O O Hf O O O Hf Hf O O O O Hf Hf Hf O O O O O O O O P O O Be P Be Be P O O O Be O O O P O O", "tags": "1110110010101001010011110011100110001110111001110010000001111010000001102221222211111211211112222121222122122211211222111121112111222122112121211111111111111111111111", "positions_angstrom": [[9.294, 6.525, 12.377], [9.96, 3.853, 11.403], [9.658, 8.034, 9.77], [8.092, 8.083, 7.758], [0.176, 2.693, 9.04], [7.178, 9.081, 14.275], [3.524, 4.917, 7.783], [3.116, 3.634, 6.839], [1.616, 9.123, 10.021], [4.098, 6.416, 5.292], [3.995, 3.353, 11.297], [0.769, 2.7, 5.862], [0.215, 8.729, 10.786], [2.774, 8.664, 6.261], [2.64, 6.227, 7.424], [7.464, 1.208, 9.764], [5.498, 5.743, 5.924], [0.36, 3.955, 10.048], [1.29, 6.825, 5.336], [4.812, 10.078, 5.856], [4.045, 8.613, 10.598], [4.402, 4.806, 10.667], [10.081, 5.101, 12.376], [3.392, 0.708, 10.633], [6.309, 0.128, 6.05], [5.06, 5.32, 7.43], [4.61, 5.979, 18.109], [3.967, 6.071, 11.567], [3.467, 4.763, 9.358], [6.863, 2.955, 7.493], [2.055, 2.389, 6.818], [5.125, 2.113, 9.185], [2.74, 8.068, 12.871], [10.346, 6.828, 7.677], [1.585, 2.335, 8.377], [8.13, 5.674, 8.771], [10.391, 10.104, 11.61], [7.067, 0.809, 11.288], [5.739, 1.627, 11.676], [6.619, 6.899, 5.868], [9.891, 1.127, 11.449], [10.121, 1.422, 9.866], [8.132, 6.407, 11.219], [3.594, 10.123, 8.291], [2.75, 7.057, 6.03], [8.403, 3.856, 10.814], [6.013, 4.924, 10.349], [6.732, 9.778, 11.699], [6.418, 1.572, 5.29], [9.166, 7.465, 5.436], [8.406, 1.157, 12.083], [3.431, 10.082, 6.684], [10.021, 4.987, 5.925], [7.791, 7.989, 6.15], [2.642, 0.963, 6.32], [6.151, 4.342, 5.316], [6.517, 0.387, 7.635], [3.99, 7.657, 11.946], [0.049, 7.629, 12.057], [3.144, 9.762, 9.854], [4.49, 1.927, 10.679], [9.66, 3.036, 7.846], [7.608, 5.186, 10.276], [9.029, 7.041, 8.597], [10.364, 6.546, 6.066], [6.956, 3.012, 5.86], [6.589, 1.735, 8.52], [8.534, 3.008, 5.463], [9.867, 3.431, 6.271], [10.462, 2.489, 12.164], [6.018, 9.347, 13.102], [7.341, 9.453, 5.597], [6.075, 7.368, 23.703], [8.467, 9.117, 21.696], [3.267, 0.368, 23.651], [8.721, 10.016, 15.365], [5.746, 2.118, 21.892], [9.884, 0.364, 22.182], [6.074, 0.368, 23.704], [3.217, 9.119, 21.694], [0.979, 3.653, 17.812], [9.49, 2.327, 17.848], [2.376, 3.969, 19.061], [5.576, 9.733, 18.981], [8.78, 2.931, 16.03], [7.218, 9.117, 23.281], [10.282, 5.306, 18.352], [8.362, 2.057, 19.64], [4.633, 7.368, 22.177], [8.052, 4.813, 15.787], [0.275, 0.26, 18.053], [2.656, 0.765, 14.623], [1.872, 8.096, 16.118], [5.746, 5.617, 21.891], [3.217, 2.119, 21.694], [0.825, 0.365, 23.707], [3.217, 5.621, 21.695], [6.716, 2.728, 17.024], [8.515, 3.869, 23.656], [8.737, 5.382, 19.614], [1.97, 5.615, 23.282], [6.074, 3.869, 23.705], [0.495, 9.116, 21.894], [8.871, 10.066, 17.366], [7.22, 5.617, 23.282], [1.97, 2.116, 23.282], [6.909, 7.009, 15.809], [7.219, 2.117, 23.282], [0.825, 3.866, 23.71], [3.265, 3.868, 23.65], [7.266, 3.8, 19.518], [7.013, 8.382, 18.87], [8.466, 2.119, 21.697], [5.626, 4.255, 18.472], [2.399, 7.012, 18.788], [3.266, 7.368, 23.653], [9.882, 7.366, 22.182], [4.634, 3.869, 22.178], [5.678, 0.337, 17.219], [9.711, 3.686, 20.128], [8.518, 6.877, 13.693], [3.218, 2.255, 19.624], [0.494, 5.616, 21.895], [4.534, 2.521, 17.831], [4.36, 0.491, 19.968], [9.399, 7.279, 20.021], [0.494, 2.116, 21.897], [1.213, 7.945, 14.149], [4.694, 3.722, 20.065], [1.45, 1.646, 18.876], [0.826, 7.366, 23.706], [1.971, 9.114, 23.281], [9.882, 3.865, 22.183], [0.309, 8.834, 18.44], [8.516, 7.368, 23.656], [8.516, 0.366, 23.654], [8.368, 1.373, 14.949], [8.7, 9.09, 19.439], [4.634, 0.369, 22.179], [0.744, 6.947, 17.56], [5.745, 9.119, 21.891], [9.735, 0.421, 19.912], [8.466, 5.62, 21.697], [9.24, 6.967, 16.682], [4.613, 7.749, 19.902], [2.485, 0.032, 17.021], [0.004, 3.704, 15.664], [7.409, 5.725, 17.954], [3.893, 7.22, 18.662], [2.239, 2.502, 16.434], [4.938, 10.342, 13.66], [7.393, 7.5, 14.421], [5.477, 1.79, 16.804], [0.834, 4.986, 15.368], [2.847, 9.016, 16.85], [7.942, 6.152, 16.531], [0.754, 6.15, 14.421], [7.166, 0.419, 19.552], [10.206, 9.197, 14.488], [4.224, 0.855, 14.445], [4.967, 1.872, 15.393], [5.383, 7.876, 12.801], [4.086, 8.493, 17.698], [1.981, 1.102, 15.941], [0.45, 0.821, 16.014], [1.607, 5.302, 16.689]]}, "structure_after_r2SCAN": {"cell_angstrom": [10.5, 10.5, 29.0], "elements": "Si Si O O Si O Si O O O O O Si O O O Si O O O O Si O O Si O O O O O Si O O O O O O Si O O Si O O O Si O O O O O O Si O Si O O O Si O Si Si O Si Si Si Si Si O Si O Si O O O O Hf O Hf O O Hf O O Hf Hf Hf O Hf Hf O Hf O O O O O O O O Hf Hf O O O Hf Hf O Hf O O O O O Hf O O Hf Hf O O O Hf O O O O O Hf O O O Hf Hf O O O O Hf Hf Hf O O O O O O O O P O O Be P Be Be P O O O Be O O O P O O", "tags": "1110110010101001010011110011100110001110111001110010000001111010000001102221222211111211211112222121222122122211211222111121112111222122112121211111111111111111111111", "positions_angstrom": [[9.413, 6.491, 12.366], [10.015, 3.823, 11.401], [9.677, 8.034, 9.76], [8.092, 8.083, 7.758], [0.176, 2.678, 9.034], [7.386, 9.025, 14.223], [3.524, 4.917, 7.783], [3.116, 3.634, 6.839], [1.66, 9.112, 10.034], [4.098, 6.416, 5.292], [4.045, 3.344, 11.308], [0.769, 2.7, 5.862], [0.25, 8.708, 10.774], [2.774, 8.664, 6.261], [2.64, 6.227, 7.424], [7.486, 1.224, 9.75], [5.498, 5.743, 5.924], [0.39, 3.936, 10.036], [1.29, 6.825, 5.336], [4.812, 10.078, 5.856], [4.122, 8.615, 10.559], [4.449, 4.788, 10.654], [10.189, 5.068, 12.362], [3.409, 0.698, 10.639], [6.309, 0.128, 6.05], [5.06, 5.32, 7.43], [4.928, 5.924, 18.088], [4.037, 6.074, 11.527], [3.495, 4.738, 9.355], [6.863, 2.955, 7.493], [2.055, 2.389, 6.818], [5.132, 2.105, 9.19], [2.886, 8.076, 12.851], [10.346, 6.828, 7.677], [1.585, 2.335, 8.377], [8.13, 5.674, 8.771], [10.394, 10.076, 11.594], [7.107, 0.796, 11.268], [5.761, 1.576, 11.67], [6.619, 6.899, 5.868], [9.917, 1.105, 11.439], [10.132, 1.4, 9.853], [8.214, 6.374, 11.24], [3.594, 10.123, 8.291], [2.75, 7.057, 6.03], [8.454, 3.84, 10.825], [6.065, 4.894, 10.352], [6.848, 9.744, 11.648], [6.418, 1.572, 5.29], [9.166, 7.465, 5.436], [8.433, 1.176, 12.073], [3.431, 10.082, 6.684], [10.021, 4.987, 5.925], [7.791, 7.989, 6.15], [2.642, 0.963, 6.32], [6.151, 4.342, 5.316], [6.517, 0.387, 7.635], [4.113, 7.656, 11.907], [0.15, 7.591, 12.02], [3.179, 9.756, 9.857], [4.511, 1.911, 10.687], [9.66, 3.036, 7.846], [7.657, 5.17, 10.29], [9.029, 7.041, 8.597], [10.364, 6.546, 6.066], [6.956, 3.012, 5.86], [6.589, 1.735, 8.52], [8.534, 3.008, 5.463], [9.867, 3.431, 6.271], [10.52, 2.453, 12.145], [6.2, 9.278, 13.076], [7.341, 9.453, 5.597], [6.423, 7.303, 23.695], [8.815, 9.052, 21.688], [3.615, 0.302, 23.643], [8.927, 9.96, 15.386], [6.094, 2.053, 21.884], [10.232, 0.299, 22.174], [6.422, 0.303, 23.696], [3.566, 9.054, 21.686], [1.291, 3.59, 17.81], [9.784, 2.285, 17.832], [2.698, 3.904, 19.041], [5.905, 9.684, 18.954], [9.06, 2.897, 16.031], [7.566, 9.052, 23.273], [10.607, 5.243, 18.36], [8.687, 1.993, 19.645], [4.981, 7.303, 22.169], [8.321, 4.801, 15.831], [0.584, 0.2, 18.032], [2.881, 0.741, 14.56], [2.135, 8.038, 16.096], [6.094, 5.552, 21.883], [3.565, 2.054, 21.686], [1.173, 0.299, 23.699], [3.565, 5.556, 21.687], [6.967, 2.704, 16.961], [8.863, 3.804, 23.648], [9.066, 5.314, 19.617], [2.318, 5.55, 23.274], [6.422, 3.804, 23.697], [0.843, 9.051, 21.886], [9.166, 10.011, 17.369], [7.568, 5.552, 23.274], [2.318, 2.05, 23.274], [7.216, 7.037, 15.885], [7.567, 2.052, 23.274], [1.173, 3.801, 23.702], [3.613, 3.802, 23.642], [7.59, 3.727, 19.474], [7.339, 8.329, 18.865], [8.815, 2.054, 21.689], [5.936, 4.19, 18.454], [2.725, 6.96, 18.781], [3.615, 7.303, 23.645], [10.23, 7.3, 22.174], [4.982, 3.804, 22.17], [5.995, 0.3, 17.192], [10.033, 3.617, 20.122], [8.694, 6.804, 13.72], [3.533, 2.183, 19.622], [0.843, 5.551, 21.887], [4.808, 2.457, 17.813], [4.698, 0.433, 19.951], [9.738, 7.214, 20.005], [0.842, 2.051, 21.889], [1.409, 7.891, 14.164], [5.027, 3.652, 20.044], [1.778, 1.57, 18.862], [1.174, 7.3, 23.698], [2.319, 9.049, 23.273], [10.23, 3.8, 22.175], [0.633, 8.785, 18.434], [8.864, 7.303, 23.648], [8.864, 0.301, 23.646], [8.627, 1.322, 14.972], [9.025, 9.026, 19.439], [4.982, 0.304, 22.171], [1.055, 6.886, 17.582], [6.093, 9.053, 21.883], [10.063, 0.366, 19.896], [8.815, 5.555, 21.689], [9.555, 6.929, 16.712], [4.942, 7.7, 19.872], [2.769, -0.025, 16.953], [0.262, 3.673, 15.636], [7.721, 5.717, 17.998], [4.218, 7.173, 18.634], [2.5, 2.449, 16.396], [5.142, 10.268, 13.673], [7.629, 7.481, 14.467], [5.742, 1.744, 16.77], [1.099, 4.945, 15.364], [3.134, 8.958, 16.808], [8.24, 6.14, 16.573], [0.996, 6.088, 14.393], [7.48, 0.359, 19.555], [10.391, 9.13, 14.5], [4.445, 0.812, 14.427], [5.203, 1.812, 15.371], [5.524, 7.834, 12.731], [4.382, 8.432, 17.653], [2.235, 1.054, 15.895], [0.711, 0.768, 15.986], [1.898, 5.249, 16.669]]}, "run_times": ["melt and quench of 2 cells with the learned potential PET-MAD, 64 runs (166 atoms): 2,256 to 5,092 s each on 4 vCPUs (AMD EPYC, Intel Xeon).", "r²SCAN relaxation, 126 runs (166 atoms): 120 to 810 s each on 16 vCPUs (AMD EPYC, Intel Xeon).", "HSE06 single point, 4 runs (166 atoms): 592 to 668 s each on 16 vCPUs (AMD EPYC, Intel Xeon)."]}